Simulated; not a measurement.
{"formula": "ScTiAs2", "space_group": "R-3m", "property": "Bader charges", "method": {"name": "r²SCAN, with Bader's analysis of the density", "program": "our DFT code", "known_error": "In our tests on over 100 crystals, our DFT code's and VASP's mean charges of an element differed by 0.01 e in the median, and by about 0.3 e at most, in perchlorates, where our DFT code's match a calculation with all the electrons."}, "notes": ["A Bader charge is not an oxidation state: in a salt it's usually smaller, and in an alloy it also counts how the atoms share the space.", "Our own script averages the atoms' charges, and gives any maximum of the density on a bond between two like atoms of a non-metal or metalloid to those atoms.", "Electrons between the atoms, as in an electride, count as an atom's unless the density has a maximum there."], "caution": "The crystal's structure or ground state is in some doubt; see the notes after the results.", "structure": {"cell": {"a": 3.748, "c": 18.531}, "sites": [["Sc", "3a", 0, 0, 0], ["Ti", "3b", 0, 0, 0.5], ["As", "6c", 0, 0, 0.2458]], "relaxed_in": "r²SCAN", "starting_structure": "a calculated one from the Alexandria database"}, "values": {"mean_charges_e": {"Sc": 1.63, "Ti": 1.51, "As": -1.57}, "mean_basin_volumes_Å3": {"Sc": 10.9, "Ti": 10.6, "As": 26.8}}, "ground_state": {"method": "r²SCAN", "program": "our DFT code", "energy_above_hull_meV_per_atom": 51, "magnetic_order": "ferromagnetic", "kind_of_order_is_decided_in_this_method": false}, "notes_on_the_results": {"notes": ["The remaining notes are on the crystal's structure and ground state.", "The magnetic order is undecided, since the lowest states are too close to rank with confidence. DFT often gives a metal weak moments that the real one lacks, so this one's may not be real."]}, "run_times": {"this_property": ["Our DFT code, r²SCAN single point with Bader charges (4 atoms, 3,136 k-points, spin-polarised): 27 s on 16 vCPUs (AMD EPYC)."]}}